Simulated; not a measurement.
{"formula": "NaBH4", "space_group": "P4_2/nmc", "property": "point defect", "of": {"defect": "H vacancy"}, "method": {"name": "DD-RSH-CAM supercell at one k-point, with the atoms held where r²SCAN left them after a search in PBEsol, and corrected for its size", "program": "VASP 6.6.1, with our DFT code for the band gap and the permittivities, and pydefect 0.10.1 for the correction", "known_error": "Seven anion vacancies' levels were 0.2 eV from measured ones on average."}, "notes": ["Charges from +1 to −1 were calculated, in a supercell of 96 atoms whose images lie 10.4 Å apart. There, at one mean-value k-point, away from Γ, VASP relaxed five defect structures with PBEsol, and then, with r²SCAN, the best at each charge that the defect held. A relaxation stops, often at its first step in the second functional, once it is predicted to gain under 4 meV more in the first or 8 meV in the second, and that gain is counted. One that runs out of steps may have up to 50 meV left. The size correction (after Kumagai and Oba) uses a static permittivity of 4.9 to 7.6 by axis.", "The remaining notes are on the crystal's structure and ground state.", "The gap in r²SCAN is typically 20 to 30% too narrow, by our tests."], "caution": "The crystal's structure or ground state is in some doubt; see the notes after the results.", "structure": {"origin_choice": 2, "cell": {"a": 4.294, "c": 5.803}, "sites": [["Na", "2a", 0.75, 0.25, 0.75], ["B", "2b", 0.75, 0.25, 0.25], ["H", "8g", 0.25, 0.5175, 0.6295]], "relaxed_in": "r²SCAN", "starting_structure": "a calculated one from the Materials Project"}, "values": {"host_band_gap_eV": 9.95}, "ground_state": {"method": "r²SCAN", "program": "our DFT code", "energy_above_hull_meV_per_atom": 0, "magnetic_order": "none"}, "notes_on_the_results": {"notes": ["VASP then ran DD-RSH-CAM on three of the defect's structures and on the perfect cell, with the atoms held. Those are the states that were stable in r²SCAN or might become so, and the hybrid hasn't tested any other charge. The valence-band top is the perfect cell's highest level, moved by r²SCAN's step from its k-point to the true top, and the gap of 9.9 eV is DD-RSH-CAM's by our DFT code. DD-RSH-CAM's share of exact exchange falls from 100% at short range to 40% at long range, which is the inverse of the crystal's electronic permittivity, and is half way between at 0.4 Å.", "As the Fermi level rises through the gap, the defect's charge goes from +1 to 0, then −1. (+1/0) lies 4.93 eV above the valence-band top and 5.02 eV below the conduction-band bottom. (0/−1) lies 6.92 eV above the valence-band top and 3.02 eV below the conduction-band bottom.", "Counting from the valence-band top, the study from r²SCAN's energies, in HSE06's gap of 7.6 eV, has (+1/0) at 3.30 eV; (0/−1) at 5.44 eV. That puts (+1/0) 4.32 eV and (0/−1) 2.17 eV below HSE06's conduction-band bottom.", "At a charge of +1, its nearest B (at first 1.22 Å away) moves about 0.4 Å outwards. At a charge of 0, with one unpaired electron and 79% of the atoms' spin on one B, its nearest B (at first 1.22 Å away) moves about 0.1 Å outwards. At a charge of −1, its nearest B (at first 1.22 Å away) moves about 0.05 Å outwards.", "The remaining notes are on the crystal's structure and ground state.", "The crystal's relaxation began in space group P-42_1c with 12 atoms in the primitive cell, and ended within 0.03 Å of the higher symmetry of space group P4_2/nmc."]}, "run_times": {"this_property": ["Our DFT code, r²SCAN DFPT permittivity and Born charges with their ground state (12 atoms, 96 k-points, further k-points of its own for the field's response): 11 s on 4 vCPUs (Intel Xeon).", "Our DFT code, RPA@r²SCAN dielectric matrix at one q-point with its ground state (12 atoms, 4 k-points, 960 empty bands, 150 eV screening cutoff): 5 s on 16 vCPUs (AMD EPYC).", "Our DFT code, DD-RSH-CAM single point (12 atoms, 54 k-points): 11 s on 16 vCPUs (AMD EPYC).", "Our DFT code, DD-RSH-CAM's screened stand-in single point with band energies (12 atoms, 54 k-points, bands at 4 k-points): 10 s on 16 vCPUs (AMD EPYC).", "Our DFT code, r²SCAN single point, 2 runs (12 atoms): 4 s (96 k-points) and 6 s (360 k-points) on 4 vCPUs (Intel Xeon).", "Our DFT code, HSE06 single point with band energies (12 atoms, 54 k-points, bands at 4 k-points): 17 s on 16 vCPUs (AMD EPYC).", "Our DFT code, r²SCAN single point with band energies (12 atoms, 245 k-points, bands at 4 k-points): 5 s on 4 vCPUs (Intel Xeon).", "Our DFT code, r²SCAN DFPT Γ-point phonons, permittivity and Born charges with their ground state (12 atoms, 96 k-points, further k-points of its own for the field's response): 15 s on 16 vCPUs (AMD EPYC).", "pydefect, finite-size charge corrections, 6 runs: 2 to 3 s each on 4 vCPUs (AMD EPYC), summing to 15 s.", "Its runs, timed or not, include those on the perfect crystal, and the semilocal search for the defect's structures."]}}